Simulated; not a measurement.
{"formula": "Na2NpTiS4", "space_group": "P2/m", "property": "relaxed structure and formation energy", "method": {"name": "r²SCAN", "program": "dft", "known_error": "On compounds of Pa to Cm in our tests, with or without rVV10, it missed over 50 measured formation enthalpies by 0.07 to 0.08 eV per atom and 147 volumes by 2.2% on average."}, "notes": ["A learned potential took the relaxation's first steps, and DFT finished it. No distortion of lower symmetry was looked for, except any that an order of spins or orbitals brings, so the crystal may be unstable against one.", "The values with spin–orbit coupling rest on a further run, with no atom moved and the spins started along c. All the others leave it out. With Pa to Cm we haven't tested the coupling's effect on the formation energy against measurement, and it can differ much between functionals and between programs.", "The hull is built from a list of measured and predicted phases of these elements, in the same method. Most of those were relaxed by a learned potential and then loosely by DFT, which in a few left the potential's cell as it was.", "In our tests the cohesive energies of 22 transition metals missed by 0.4 eV per atom on average, and a compound carries its elements' errors in proportion.", "In our tests the cohesive energies of Th to Cm missed by up to 1 eV per atom.", "A label such as Na1 counts that element's sites, in the structure's order.", "The formation energy is relative to bcc Na, α-Np, ω-Ti (lower in r²SCAN than its usual form) and orthorhombic S₈.", "Our list of phases has no other structure of this formula, so none was compared.", "A partly filled 5f shell has several states in r²SCAN, and a calculation can end in one that is up to 0.1 eV per atom above the lowest, with another gap and another ranking of the magnetic orders.", "The moments on neptunium are the spins alone, without the orbital moment, which opposes the spin and is usually as large or larger. The real moments on neptunium, and their order, may be quite different, or they may vanish.", "Neptunium has no stable isotope, so this crystal is radioactive.", "Its two gaps alone don't show whether spin–orbit coupling has inverted the bands.", "r²SCAN can choose the wrong magnetic order, or give one to a crystal that really has none."], "caution": "Some of these results are doubtful; see the notes after them.", "structure": {"cell": {"a": 6.569, "b": 3.868, "c": 6.998, "beta": 108.54}, "sites": [["Na", "1a", 0, 0, 0], ["Na", "1e", 0.5, 0.5, 0], ["Np", "1f", 0, 0.5, 0.5], ["Ti", "1g", 0.5, 0, 0.5], ["S", "2m", 0.2569, 0, 0.7304], ["S", "2n", 0.2785, 0.5, 0.2865]], "relaxed_in": "r²SCAN", "before_relaxation": {"source": "a calculated one from the Alexandria database", "space_group": "P2/m", "cell": {"a": 6.507, "b": 3.821, "c": 7.063, "beta": 108.08}, "sites": [["Na", "1a", 0, 0, 0], ["Na", "1e", 0.5, 0.5, 0], ["Np", "1f", 0, 0.5, 0.5], ["Ti", "1g", 0.5, 0, 0.5], ["S", "2m", 0.2594, 0, 0.7248], ["S", "2n", 0.2783, 0.5, 0.2855]]}}, "values": {"formation_energy_eV_per_atom": -1.717, "energy_above_hull_meV_per_atom": 45, "cohesive_energy_eV_per_atom": 4.59, "band_gap_eV": 0.18, "gap_is_direct": false, "least_direct_gap_eV": 0.33, "density_g_per_cm3": 4.52, "volume_Å3_per_atom": 21.07, "magnetic_order": "antiferromagnetic", "kind_of_order_is_decided_in_this_method": false, "net_moment_μB_per_formula_unit": 0.0, "formation_energy_with_spin_orbit_eV_per_atom": -1.708, "band_gap_with_spin_orbit_eV": 0.26, "dimensions_of_bonding": 3, "is_polar": false, "nearest_neighbours_Å": {"Ti–S": 2.59, "Np–S": 2.7, "Na–S": 2.82}, "neighbours": {"Na1": "6 S (2 at 2.90 and 4 at 2.96 Å) [NaS₆ octahedron, angles 82 to 98°]", "Na2": "6 S (4 at 2.82 and 2 at 2.83 Å) [NaS₆ octahedron, angles 81 to 99°]", "Np": "6 S (2 at 2.70 and 4 at 2.73 Å) [NpS₆ octahedron, angles 86 to 94°]", "Ti": "6 S (4 at 2.59 and 2 at 2.60 Å) [TiS₆ octahedron, angles 83 to 97°]", "S1": "1 Ti at 2.60 Å, 2 Np at 2.73 Å and 3 Na (2 at 2.82 and 1 at 2.90 Å)", "S2": "2 Ti at 2.59 Å, 1 Np at 2.70 Å and 3 Na (1 at 2.83 and 2 at 2.96 Å)"}, "shortest_distances_of_other_pairs_Å": {"Na–Na": 3.81, "Np–Ti": 3.81, "Np–Np": 3.87, "Ti–Ti": 3.87, "Na–Np": 3.97, "Na–Ti": 3.97}, "lowest_mixture_of_other_formulas": [{"formula": "NaNpS2", "space_group": "R-3m", "share_of_atoms": 0.5, "formation_energy_eV_per_atom": -1.927, "structure_is_from": "OQMD"}, {"formula": "NaTiS2", "space_group": "R-3m", "share_of_atoms": 0.5, "formation_energy_eV_per_atom": -1.597, "structure_is_from": "the Materials Project"}], "energy_above_that_mixture_meV_per_atom": 45}, "notes_on_the_results": {"notes": ["Through its 6 S, Na1 shares edges with 6 Na, 4 Np and 2 Ti, and corners with 6 Ti. Through its 6 S, Na2 shares edges with 6 Na, 2 Np and 4 Ti, and corners with 6 Np. Through its 6 S, Np shares edges with 6 Na, 2 Np and 4 Ti, and corners with 6 Na. Through its 6 S, Ti shares edges with 6 Na, 4 Np and 2 Ti, and corners with 6 Na.", "The magnetic order is undecided, since the lowest states are too close to rank with confidence.", "The gap depends on the order: in r²SCAN and on the same k-points, another state, with a net moment of 5.0 μB per formula unit, has a gap that is 0.08 eV narrower.", "Its gap is called direct or indirect in the zone of the magnetic cell, which is twice as large as the crystal's primitive cell and folds its bands. r²SCAN puts the filled 5f levels of neptunium too high and the empty ones too low, so the real gap may be much wider than r²SCAN's."]}, "run_times": {"relaxation_and_ground_state": ["The learned potential PET-OMat, first guess at the structure, which DFT may not use (8 atoms): 8 s on 4 vCPUs (AMD EPYC).", "r²SCAN single point, 14 runs (spin-polarised): from 32 s (8 atoms, 80 k-points, light settings) to 7.4 min (16 atoms, 40 k-points, light settings) on 4 vCPUs (Intel Xeon), summing to 21 min.", "r²SCAN single point, 12 runs (spin-polarised): from 18 s (8 atoms, 256 k-points) to 7.2 min (32 atoms, 96 k-points) on 16 vCPUs, summing to 23 min.", "r²SCAN relaxation, 3 runs (spin-polarised): from 40 s (8 atoms, 120 k-points, 7 steps) to 17 min (32 atoms, 36 k-points, 7 steps) on 16 vCPUs, summing to 25 min.", "r²SCAN single point with band energies, 3 runs (16 atoms, spin-polarised): from 16 s (40 k-points, bands at 15 k-points) to 76 s (192 k-points, bands at 35 k-points) on 16 vCPUs, summing to 2.5 min.", "r²SCAN+SOC single point with band energies, 2 runs (16 atoms, 40 k-points): 1.7 min (bands at 15 k-points) and 21 min (with a search for the band edges over many further k-points) on 16 vCPUs.", "Together these used 21 vCPU-hours."]}}